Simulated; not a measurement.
{"formula": "La2O3", "space_group": "Ia-3", "property": "a dopant's or impurity's charge states, levels and formation energy", "of": {"defect": "Ba on La's site", "site": ["La", "8a", 0, 0, 0]}, "series": ["Guests on La's site in La2O3 (Ia-3)", "Ba on La's site in different crystals"], "results": {"r²SCAN": {"method": {"name": "r²SCAN supercell at one k-point, searched from several starting structures in PBEsol, corrected for its size, and set against HSE06's band edges, with the energies of the states that are stable or nearly so from a larger supercell of 160 atoms", "program": "VASP 6.6.1 for the supercells and the alignment of the band edges, and our DFT code for the host's permittivities, gap in HSE06 and competing phases, with our own scripts for the search, the relaxations and the size correction", "known_error": "As it's run here, 23 levels of single acceptors were 0.20 eV from measured ones on average, or 48% of their mean depth, and mostly too deep. It gave no value for 1 more, which may be the harder ones. The tests of the method as it's run here weren't blind: the calculation, and our rules for which values count, were refined after results on those cases had been seen, though nothing was fitted to them. With earlier builds and no larger supercell, a blind test missed our pass mark on 15 acceptors, whose depths were 0.20 eV from measured ones on average (75% of the mean depth), and mostly too large. Localised holes have come out as much as 0.8 eV too deep, which for Zn in Ga₂O₃ was 108% of the measured depth. Formation energies were checked only for 8 interstitial 3d metals in Si, and were 0.43 eV (16%) from measured ones on average, and mostly too low.", "formation_energies": "They are VASP's, all lowered by 0.04 eV, which is our DFT code's difference from it on single points at a charge of −1, each with its own elements. That is because VASP's PAW files here are lighter."}, "values": {"host_band_gap_in_HSE06_eV": 4.92, "stable_charges": [1, 0, -1], "transition_levels": [{"charges": "+1/0", "rests_on": "the carrier's orbital in the distorted cell without it, which avoids self-interaction", "above_valence_band_eV": 0.67, "below_conduction_band_eV": 4.26}, {"charges": "0/-1", "rests_on": "the carrier's orbital in the distorted cell without it, which avoids self-interaction", "above_valence_band_eV": 0.76, "below_conduction_band_eV": 4.17, "kind": "hole localised at the defect"}], "formation_energy_with_fermi_level_at_valence_band_top_eV": {"+1": 0.89, "0": 1.55, "-1": 2.31}, "formation_energy_with_fermi_level_in_mid_gap_eV": -0.15, "growth_for_these_energies": {"favours_the_defect": "most", "chemical_potentials_from_elements_at_0_K_eV": {"Ba": -4.5, "La": -7.53}, "in_equilibrium_with": ["O₂ gas at 1000 K and 1 bar", "solid BaLa₂O₄ from the Materials Project"]}, "unpaired_electrons": {"+1": 0, "0": 1, "-1": 0}, "capture_of_a_carrier": {"charge_before": 0, "captures": "electron", "zero_phonon_line_eV": 4.17, "relaxation_energy_eV": 0.89, "mean_phonon_energy_meV": 42, "huang_rhys_factor": 21.2, "classical_barrier_to_nonradiative_capture_eV": 3.0, "emission_peak_if_radiative_eV": 3.28, "emission_width_at_300_K_eV": 0.56}}, "bader_charges": {"method": "Bader's partition of r²SCAN's density in our DFT code, on VASP's structures and spins, in units of e. They are usually much smaller than formal charges.", "by_the_cell's_charge": {"+1": {"guest": 1.54, "atom_that_it_replaces": 2.11, "nearest_neighbours": [{"element": "O", "count": 6, "mean_charge": -1.29, "in_the_perfect_crystal": -1.4}]}, "−1": {"guest": 1.53, "atom_that_it_replaces": 2.11, "nearest_neighbours": [{"element": "O", "count": 6, "mean_charge": -1.4, "in_the_perfect_crystal": -1.4}]}}}, "second_code": {"method": "Our DFT code repeated the stable states in r²SCAN as single points on VASP's structures and spins, with its own PAW files and its own energies of the elements. It then searched each for a lower electronic state, with the spin free and the atoms held. The structures, the band edges, any change in a larger supercell and any hydrogen-like estimate are taken from the first calculation, so those aren't checked. For a localised carrier only the closed shell at its structure was repeated, since its energy is taken from that.", "levels_above_valence_band": {"(+1/0)": {"VASP_eV": 0.67, "dft_eV": 0.71, "difference_as_percent_of_the_gap": 0.9}, "(0/−1)": {"VASP_eV": 0.76, "dft_eV": 0.74, "difference_as_percent_of_the_gap": -0.3}}, "formation_energy_from_the_elements_in_mid_gap": {"VASP_eV": 2.9, "dft_eV": 2.87, "difference_as_percent": -1.2}, "search_by_charge": {"+1": "It found no state more than 0.05 eV lower.", "−1": "It found no state more than 0.05 eV lower."}}}, "HSE06": {"method": {"name": "HSE06 supercell at one k-point, with the atoms relaxed from where r²SCAN left them after a search in PBEsol, and corrected for its size, with r²SCAN's changes of energy in a larger supercell of 160 atoms", "program": "Our DFT code, after the semilocal runs in VASP 6.6.1, with our own scripts for the search, the relaxations and the size correction", "known_error": "As it's run here, 22 levels of single acceptors were 0.12 eV from measured ones on average, or 29% of their mean depth. It gave no value for 2 more, which may be the harder ones. The tests of the method as it's run here weren't blind: the calculation, and our rules for which values count, were refined after results on those cases had been seen, though nothing was fitted to them. It usually binds a localised hole less deeply than the study in r²SCAN does."}, "values": {"host_band_gap_eV": 4.94, "stable_charges": [1, -1], "transition_levels": [{"charges": "+1/-1", "above_valence_band_eV": 0.87, "below_conduction_band_eV": 4.07}]}}, "DD-RSH-CAM": {"method": {"name": "DD-RSH-CAM supercell at one k-point, with the atoms relaxed from where r²SCAN left them after a search in PBEsol, and corrected for its size, with r²SCAN's changes of energy in a larger supercell of 160 atoms", "program": "Our DFT code, after the semilocal runs in VASP 6.6.1, with our own scripts for the search, the relaxations and the size correction", "known_error": "As it's run here, 20 levels of single acceptors were 0.53 eV from measured ones on average, or 122% of their mean depth, and mostly too deep. We count that as a miss. It gave no value for 4 more, which may be the harder ones. The tests of the method as it's run here weren't blind: the calculation, and our rules for which values count, were refined after results on those cases had been seen, though nothing was fitted to them. Localised holes have come out over 1 eV too deep, which for Li in MgO is over 150% of the measured depth."}, "values": {"host_band_gap_eV": 6.22, "stable_charges": [1, -1], "transition_levels": [{"charges": "+1/-1", "above_valence_band_eV": 1.85, "below_conduction_band_eV": 4.37}]}}}, "formation_energy_from_the_elements_in_mid_gap": {"about": "The guest comes from its element at 0 K, and any atom that it replaces returns to its own, so no compound limits their chemical potentials. The Fermi level is in the middle of HSE06's gap, and each method has its own lowest charge there. The elements have r²SCAN's structures and magnetic orders in each method, but for weak moments and moves worth under 0.05 eV, and any change that r²SCAN found in a larger supercell is added in each. Unless it's noted otherwise, the r²SCAN and rev-vdW-DF2 values are VASP's, shifted by our DFT code's difference from it on single points in r²SCAN. The HSE06 value comes from the same code and supercells as its levels, with no dispersion forces. The rev-vdW-DF2 value comes from single points in VASP on r²SCAN's structures and spins, at each charge within 0.5 eV of the lowest in r²SCAN. HSE06's and rev-vdW-DF2's formation energies haven't been checked against measurements. HSE06's value rests on elemental La, and a hybrid is poorly suited to a metal with partly filled d bands.", "r²SCAN": {"program": "VASP, shifted towards our DFT code", "charge": -1, "energy_eV": 2.87}, "HSE06": {"program": "our DFT code", "charge": -1, "energy_eV": 2.95, "by_charge_with_fermi_level_at_valence_band_top_eV": {"+1": 3.68, "−1": 5.42}}, "rev-vdW-DF2": {"program": "VASP, shifted towards our DFT code", "charge": -1, "energy_eV": 2.51}, "agreement": {"on_the_sign": "they agree", "spread_eV": 0.44, "spread_as_percent_of_the_mean_size": 16}}, "explaining_quantities": {"about": "These are for the first supercell, and the charges that came out stable, except those whose energy is only an estimate. Each functional relaxes from the last one's structure, and stops once it's predicted to gain under 8 meV more (16 in r²SCAN, after its first step), so distances may be a few hundredths of an Å off its own minimum, or still the last one's. One k-point can split bonds that should be equal, by as much as 6% for a soft centre in a narrow gap, and so a splitting of that size doesn't show a real distortion. A guest's move off its site may be false too. Orbitals are Kohn–Sham ones at the supercell's one k-point, which misses the band edges, and count from that functional's own valence-band top with no correction for the cell's charge, so they aren't transition levels. The nearest atoms needn't all be bonded.", "host_band_edges_on_r²SCAN's_structure_with_the_mean_potentials_aligned": {"r²SCAN": {"valence_band_top_eV": 0.0, "conduction_band_bottom_eV": 3.9}, "HSE06": {"valence_band_top_eV": -0.68, "conduction_band_bottom_eV": 4.25}}, "host_static_permittivity_in_r²SCAN_principal_values": [17.3, 17.3, 17.3], "r²SCAN": {"moments_and_shares": "within VASP's atomic spheres", "nearest_atoms_of_the_replaced_atom_Å": {"O": [2.45, 2.45, 2.45, 2.45, 2.45, 2.45]}, "by_charge": {"+1": {"nearest_atoms_Å": {"O": [2.59, 2.65, 2.65, 2.65, 2.66, 2.84]}, "guest_off_its_site_Å": 0.03, "largest_move_of_a_host_atom_Å": 1.18, "the_cell's_moment_μB": 0, "highest_filled_orbital": {"eV": -0.01, "percent_on_the_guest": 1}, "lowest_empty_orbital": {"eV": 3.56, "percent_on_the_guest": 2}}, "0": {"nearest_atoms_Å": {"O": [2.55, 2.59, 2.64, 2.64, 2.66, 2.66]}, "guest_off_its_site_Å": 0.03, "largest_move_of_a_host_atom_Å": 0.21, "percent_of_the_trapped_carrier_on_the_guest": 5}, "-1": {"no_atom_moved_in_this_functional": true, "nearest_atoms_Å": {"O": [2.65, 2.65, 2.65, 2.65, 2.65, 2.65]}, "guest_off_its_site_Å": 0.0, "largest_move_of_a_host_atom_Å": 0.22, "the_cell's_moment_μB": 0, "highest_filled_orbital": {"eV": -0.03, "percent_on_the_guest": 0}, "lowest_empty_orbital": {"eV": 4.19, "percent_on_the_guest": 1}}}}, "HSE06": {"moments_and_shares": "Hirshfeld's and Voronoi's, in our DFT code", "nearest_atoms_of_the_replaced_atom_Å": {"O": [2.45, 2.45, 2.45, 2.45, 2.45, 2.45]}, "by_charge": {"+1": {"nearest_atoms_Å": {"O": [2.64, 2.65, 2.66, 2.66, 2.85]}, "guest_off_its_site_Å": 0.05, "largest_move_of_a_host_atom_Å": 1.2, "the_cell's_moment_μB": 0, "highest_filled_orbital": {"eV": -0.03, "percent_on_the_guest": 0}, "lowest_empty_orbital": {"eV": 4.86, "percent_on_the_guest": 3}}, "-1": {"nearest_atoms_Å": {"O": [2.65, 2.65, 2.65, 2.65, 2.65, 2.65]}, "guest_off_its_site_Å": 0.0, "largest_move_of_a_host_atom_Å": 0.21, "the_cell's_moment_μB": 0, "highest_filled_orbital": {"eV": -0.03, "percent_on_the_guest": 0}, "lowest_empty_orbital": {"eV": 5.27, "percent_on_the_guest": 1}}}}, "DD-RSH-CAM": {"moments_and_shares": "Hirshfeld's and Voronoi's, in our DFT code", "nearest_atoms_of_the_replaced_atom_Å": {"O": [2.45, 2.45, 2.45, 2.45, 2.45, 2.45]}, "by_charge": {"+1": {"nearest_atoms_Å": {"O": [2.65, 2.65, 2.66, 2.67, 2.86]}, "guest_off_its_site_Å": 0.05, "largest_move_of_a_host_atom_Å": 1.22, "the_cell's_moment_μB": 0, "highest_filled_orbital": {"eV": -0.04, "percent_on_the_guest": 0}, "lowest_empty_orbital": {"eV": 6.29, "percent_on_the_guest": 3}}, "-1": {"nearest_atoms_Å": {"O": [2.65, 2.65, 2.65, 2.65, 2.65, 2.65]}, "guest_off_its_site_Å": 0.0, "largest_move_of_a_host_atom_Å": 0.22, "the_cell's_moment_μB": 0, "highest_filled_orbital": {"eV": -0.03, "percent_on_the_guest": 0}, "lowest_empty_orbital": {"eV": 6.57, "percent_on_the_guest": 2}}}}}, "structure": {"host": {"relaxed_in": "r²SCAN", "relaxed_by": "our DFT code", "cell": {"a": 11.379}, "sites": [["La", "8a", 0, 0, 0], ["La", "24d", 0.2789, 0, 0.25], ["O", "48e", 0.102, 0.1393, 0.6285]], "starting_structure": "a calculated one from the Materials Project"}, "defect_in_r²SCAN": {"supercell_vectors_Å": [[0.0, 0.0, -11.379], [0.0, 11.379, 0.0], [11.379, 0.0, 0.0]], "the_16_nearest_atoms_from_the_guest_by_charge_Å": {"+1": [["O", 1.26, -1.69, -1.5], ["O", 1.51, -1.34, 1.72], ["O", -1.74, -1.5, 1.32], ["O", 1.71, 1.53, -1.33], ["O", -1.58, 1.32, -1.68], ["O", -0.61, 2.54, 1.1], ["O", 0.56, 3.48, 1.13], ["La", 2.53, -0.03, -2.85], ["La", 2.84, -2.55, 0.03], ["La", -0.01, 2.86, -2.55], ["La", -0.05, -2.89, 2.55], ["La", -2.93, 2.62, -0.11], ["La", -2.64, -0.11, 2.94], ["La", 2.87, 3.11, -0.1], ["La", -0.01, -2.83, -3.14], ["La", 3.16, -0.04, 2.85]], "0": [["O", -1.24, 1.65, 1.49], ["O", 1.27, -1.68, -1.51], ["O", -1.69, -1.57, 1.28], ["O", -1.52, 1.28, -1.74], ["O", 1.58, -1.34, 1.67], ["O", 1.73, 1.53, -1.32], ["La", -2.84, 2.52, -0.05], ["La", -2.52, -0.02, 2.84], ["La", 0.03, 2.85, -2.56], ["La", 0.0, -2.89, 2.52], ["La", 2.6, 0.06, -2.9], ["La", 2.96, -2.6, 0.1], ["La", 0.01, 2.82, 3.16], ["La", 2.87, 3.16, -0.03], ["La", -3.16, 0.0, -2.87], ["La", 3.19, -0.04, 2.84]], "-1": [["O", 1.55, -1.31, 1.71], ["O", -1.31, 1.71, 1.54], ["O", 1.71, 1.54, -1.31], ["O", 1.31, -1.71, -1.55], ["O", -1.55, 1.3, -1.72], ["O", -1.72, -1.55, 1.3], ["La", 2.54, -0.02, -2.86], ["La", -2.55, 0.02, 2.86], ["La", -2.86, 2.54, -0.02], ["La", 0.01, 2.86, -2.55], ["La", 2.86, -2.55, 0.01], ["La", -0.02, -2.86, 2.54], ["La", 2.84, 3.17, -0.03], ["La", -0.03, 2.84, 3.17], ["La", 3.17, -0.03, 2.85], ["La", -2.85, -3.18, 0.02]]}}}, "notes": {"on all the methods": ["Charges from +3 to −1 were calculated, in a supercell of 80 atoms whose images lie 11.4 Å apart. There, at one mean-value k-point, away from Γ, VASP relaxed 70 defect structures with PBEsol, and then, with r²SCAN, the best at each charge that the defect held. A relaxation stops, often at its first step in the second functional, once it is predicted to gain under 4 meV more in the first or 8 meV in the second (16 after its first step), and that gain is counted. One that runs out of steps may have up to 50 meV left. The size correction (after Kumagai and Oba) uses a static permittivity of 17.3. Of the structures in PBEsol, 16 began from random distortions on the reported site, at charges of +1 and −1, and twelve of these came to no usable end. Where PBEsol left other forms near the best there, the lowest few were relaxed in r²SCAN too. Last, at +1, six in PBEsol began with two of the host's O atoms joined, which led to a lower state at a charge of +1. That stage, with its finds carried to nearby charges, lowered the first supercell's own state by 0.55 eV at +1. Each of two sites of La had its own search through the charges. The numbers here are for the site La1, on which the defect costs least in r²SCAN, to within 0.05 eV, at a charge of 0.", "Much of the conduction-band bottom lies on La, whose 4f levels r²SCAN misplaces, so the defect's levels are less sure than usual.", "The levels on the other site are only for information, and are from r²SCAN's energies in the first supercell, counted from HSE06's valence-band top. On La2 it costs 0.08 eV more in mid-gap, and has (+1/0) at 0.53 eV; (0/−1) at 0.72 eV.", "This Ba has no valence electron left to give once the defect's charge is −1, so at +1 the further holes are on the host's atoms.", "Only the nearest neighbours are listed, so longer bonds may be left out.", "An element's sites are numbered in the order in which the structure lists them.", "Every value leaves out spin–orbit coupling, which in r²SCAN hardly changes the host's gap.", "The host was relaxed with its symmetry kept. On a coarser k-mesh that both codes took, VASP's gap with the supercell's PAW files differs from our DFT code's in HSE06 by +0.018 eV (+0.4%), and in DD-RSH-CAM by −0.001 eV (+0.0%).", "DD-RSH-CAM's share of exact exchange comes from the electronic permittivity in r²SCAN, and wasn't made self-consistent. Fitted to the screening in the random-phase approximation on r²SCAN's bands, its inverse range is 1.35 Å⁻¹.", "The search can still miss a lower structure. In 91 settled defects of a random sample, twelve further random starting structures at each charge that they held lowered the least energy at some Fermi level by over 0.1 eV in 11, in r²SCAN's first supercell. The median of those falls was 0.4 eV (17% of the gap), and the largest 1.9 eV. Counting unstable charges too, 27 of 424 states fell by over 0.1 eV. This record's values include no such further random structures.", "To scale any error here, 0.1 eV is 2% of this crystal's gap in HSE06. The tests and other runs of ours that the methods' notes cite mostly used earlier builds of the programs."], "on r²SCAN": ["Aligned by the mean electrostatic potential, HSE06's valence-band top lies 0.67 eV below r²SCAN's, and its conduction-band bottom 0.35 eV above r²SCAN's, whose gap is 3.90 eV with the supercell's settings. Unless it is said below, a deep level stays put while those edges move, so its depth changes by that edge's shift.", "With r²SCAN, VASP also relaxed the states that are stable or nearly so in a larger supercell, of 160 atoms whose images lie 16.1 Å apart, and corrected them likewise. That changed their energies by +0.05 eV at +1, +0.01 eV at 0 with the hole trapped and +0.01 eV at −1. The results include those changes, while the structures and the relaxation that follows a capture are the first cell's. Any other charge takes the change of the nearest one that was repeated without a trapped carrier. Counting from the valence-band top, the first cell alone gave (+1/0) at 0.70 eV; (0/−1) at 0.76 eV.", "At the level (0/−1) the hole is localised on a single O (one with 1 Ba and 3 La neighbours). Its energy is taken from the orbital that it empties, in the distorted cell with that orbital filled, since r²SCAN would spread it out, and moves with the valence-band top from r²SCAN to HSE06.", "At a charge of −1, it has 6 O at 2.65 Å, where La had 6 O at 2.45 Å. At a charge of +1, it has 6 O at 2.59 to 2.84 Å, where La had 6 O at 2.45 Å, and 2 O atoms have moved 0.9 to 1.2 Å off their sites, and two O have formed a bond of 1.49 Å. At a charge of 0 the defect has the localised hole. 69% of its orbital is on one O, with 6% on another O, 5.1 Å away. The first O's 3 bonds to La, of 2.36 to 2.47 Å, lengthen by 0.14 Å, and its bond to Ba, of 2.65 Å, shortens by 0.06 Å.", "At a charge of 0 the defect can capture an electron from the conduction-band bottom, which frees 4.17 eV. The atoms then move, by 2.8 amu^½ Å in mass-weighted distance, and give 0.89 eV to phonons, so the emission peaks at 3.28 eV. Of that relaxation, 0.32 eV is the correction for the cell's size, mostly for the ions' polarisation beyond it. The motion and its forces are only those within the cell. By the forces that set off that motion, the phonons' mean energy is 42 meV, and so the Huang–Rhys factor is 21. That makes the band 0.46 eV wide at half its height in the cold, and 0.56 eV at 300 K. The two states' parabolas cross 3.0 eV up, which is the classical barrier to capture without light. Any error in HSE06's gap passes into these energies. Stiff modes rule the phonons' mean energy, so the Huang–Rhys factor is a lower bound. In our tests of an earlier version of this method in GaN, emission peaks were 0.15 to 0.9 eV too low, or 4 to 26% of its gap.", "By this method a hole also traps itself in the perfect crystal, by 0.36 eV, so no more than the rest of its depth binds it to the defect.", "O₂ is taken as no richer than at 1000 K and 1 bar, and all else is at 0 K. With the Fermi level less than 2.62 eV below the conduction-band bottom its energy is below zero, so it would form until it had pushed the Fermi level back.", "The charge 0 is stable by only 0.04 eV, which is within this method's error, so it may not be stable at all. HSE06 often makes so wide a gap too narrow, by a few tenths of an eV or, in the widest, by over 2 eV, so levels may lie further from one edge or both than is given, and one just inside the true gap may be missed. The edges' error also passes into the formation energies of charged states, and of those with a shallow or localised carrier.", "The chemical potentials rest on energies at 0 K in r²SCAN, by our DFT code, of the elements, the host and any competing phases, each relaxed within its symmetry and searched for lower magnetic states in small cells. Those phases were picked from lists of known and predicted crystals by earlier calculations and learned potentials' estimates, so one may have been missed. Unmeasured cells that seem to be only the host with a little of the guest weren't counted.", "Between the charges +1 and −1 this Ba's Bader charge changes by only 0.01 e, so the carriers that make that difference probably lie mostly on the host's atoms."], "on HSE06": ["Our DFT code then relaxed the perfect cell and three of the defect's structures in HSE06, on the same lattice. The perfect cell's atoms moved by up to 0.01 Å, which gained 0.01 eV, and the defect's structures were given the same moves beforehand. The valence-band top and the gap of 4.94 eV are HSE06's by our DFT code for the crystal's own cell, whose atoms were relaxed likewise, but on a k-mesh and with its symmetry kept. That widened the gap by 0.02 eV.", "At each structure's end our DFT code searched for a lower electronic state, with the net spin free. The atoms were held in that search, so it can miss a state that is lower only once they have moved. For the states that count it found none more than 0.03 eV lower.", "With r²SCAN, VASP also relaxed the states that are stable or nearly so in a larger supercell, of 160 atoms whose images lie 16.1 Å apart, and corrected them likewise. That changed their energies by +0.05 eV at +1, +0.01 eV at 0 and +0.01 eV at −1. HSE06 wasn't run in that cell, and its energies at those charges are given the same changes. Any other charge takes the change of the nearest one that was repeated without a trapped carrier. Where its own hole is spread and not trapped, that state takes the change of the one without it.", "As the Fermi level rises through the gap, the defect's charge goes from +1 to −1. (+1/−1) lies 0.87 eV above the valence-band top and 4.07 eV below the conduction-band bottom. It takes more than one electron at once (negative U), and there the charge 0 lies 0.39 eV higher.", "Counting from the valence-band top, the study from r²SCAN's energies, in HSE06's gap of 4.92 eV on r²SCAN's structure, has (+1/0) at 0.67 eV; (0/−1) at 0.76 eV. That study's energy at a charge of 0 isn't plain r²SCAN's, whose self-interaction tends to spread a carrier. The trapped hole's energy is taken from its orbital, as calculated in the same structure without that carrier.", "At a charge of −1, it has 6 O at 2.65 Å, where La had 6 O at 2.45 Å.", "The defect's own relaxation in HSE06 gained 0.03 eV at +1, 0.02 eV at 0 and 0.00 eV at −1. With self-interaction taken out, the study in r²SCAN traps a hole 0.76 eV from the valence-band top, at a charge of 0. Methods can differ by half an eV or more on such a carrier, even on one structure.", "The following capture's numbers are only for information, and aren't settled, since one of its two states isn't counted as stable. At a charge of 0 the defect can capture an electron from the conduction-band bottom, which frees 4.47 eV. The atoms then move, by 3.3 amu^½ Å in mass-weighted distance, and give 1.08 eV to phonons, so the emission peaks at 3.39 eV. Of that relaxation, 0.32 eV is the correction for the cell's size, mostly for the ions' polarisation beyond it. The motion and its forces are only those within the cell. By the forces that set off that motion, the phonons' mean energy is 41 meV, and so the Huang–Rhys factor is 26. That makes the band 0.50 eV wide at half its height in the cold, and 0.61 eV at 300 K. The two states' parabolas cross 2.7 eV up, which is the classical barrier to capture without light. Any error in HSE06's gap passes into these energies. This capture is at the level (0/−1), 0.48 eV above the valence-band top and 4.47 eV below the conduction-band bottom. That isn't among the levels above, since the state at a charge of 0 misses being stable by 0.39 eV where it comes nearest. In that state, with one unpaired electron and 78% of the atoms' spin on one O, it has 6 O at 2.53 to 2.66 Å, where La had 6 O at 2.45 Å.", "HSE06 often makes so wide a gap too narrow, by a few tenths of an eV or, in the widest, by over 2 eV, so levels may lie further from one edge or both than is given, and one just inside the true gap may be missed."], "on DD-RSH-CAM": ["Our DFT code then relaxed the perfect cell and three of the defect's structures in DD-RSH-CAM, on the same lattice. The perfect cell's atoms moved by up to 0.01 Å, which gained 0.02 eV, and the defect's structures were given the same moves beforehand. The valence-band top and the gap of 6.22 eV are DD-RSH-CAM's by our DFT code for the crystal's own cell, whose atoms were relaxed likewise, but on a k-mesh and with its symmetry kept. That widened the gap by 0.03 eV. DD-RSH-CAM's share of exact exchange falls from 100% at short range to 25% at long range, which is the inverse of the crystal's electronic permittivity, and is half way between at 0.4 Å.", "At each structure's end our DFT code searched for a lower electronic state, with the net spin free. The atoms were held in that search, so it can miss a state that is lower only once they have moved. For the states that count it found none more than 0.03 eV lower.", "With r²SCAN, VASP also relaxed the states that are stable or nearly so in a larger supercell, of 160 atoms whose images lie 16.1 Å apart, and corrected them likewise. That changed their energies by +0.05 eV at +1, +0.01 eV at 0 and +0.01 eV at −1. DD-RSH-CAM wasn't run in that cell, and its energies at those charges are given the same changes. Any other charge takes the change of the nearest one that was repeated without a trapped carrier. Where its own hole is spread and not trapped, that state takes the change of the one without it.", "As the Fermi level rises through the gap, the defect's charge goes from +1 to −1. (+1/−1) lies 1.85 eV above the valence-band top and 4.37 eV below the conduction-band bottom. It takes more than one electron at once (negative U), and there the charge 0 lies 0.15 eV higher.", "Counting from the valence-band top, the study from r²SCAN's energies, in HSE06's gap of 4.9 eV, has (+1/0) at 0.67 eV; (0/−1) at 0.76 eV. That puts (+1/0) 4.26 eV and (0/−1) 4.17 eV below HSE06's conduction-band bottom. That study's energy at a charge of 0 isn't plain r²SCAN's, whose self-interaction tends to spread a carrier. The trapped hole's energy is taken from its orbital, as calculated in the same structure without that carrier.", "At a charge of −1, it has 6 O at 2.65 Å, where La had 6 O at 2.45 Å.", "The defect's own relaxation in DD-RSH-CAM gained 0.07 eV at +1, 0.07 eV at 0 and 0.00 eV at −1. With self-interaction taken out, the study in r²SCAN traps a hole 0.76 eV from the valence-band top, at a charge of 0. Methods can differ by half an eV or more on such a carrier, even on one structure.", "The following capture's numbers are only for information, and aren't settled, since one of its two states isn't counted as stable. At a charge of 0 the defect can capture an electron from the conduction-band bottom, which frees 4.51 eV. The atoms then move, by 3.7 amu^½ Å in mass-weighted distance, and give 1.26 eV to phonons, so the emission peaks at 3.25 eV. Of that relaxation, 0.33 eV is the correction for the cell's size, mostly for the ions' polarisation beyond it. The motion and its forces are only those within the cell. By the forces that set off that motion, the phonons' mean energy is 41 meV, and so the Huang–Rhys factor is 31. That makes the band 0.54 eV wide at half its height in the cold, and 0.66 eV at 300 K. The two states' parabolas cross 2.1 eV up, which is the classical barrier to capture without light. Any error in DD-RSH-CAM's gap passes into these energies. This capture is at the level (0/−1), 1.70 eV above the valence-band top and 4.51 eV below the conduction-band bottom. That isn't among the levels above, since the state at a charge of 0 misses being stable by 0.15 eV where it comes nearest. In that state, with one unpaired electron and 87% of the atoms' spin on one O, it has 6 O at 2.54 to 2.70 Å, where La had 6 O at 2.45 Å.", "In our tests on oxides of Zn, Cd or main-group metals, DD-RSH-CAM's gap was usually wider than the measured one, in nine of them by 0.7 eV on average. So this gap may be too wide, and levels may lie nearer one edge or both than is given."]}, "run_times": ["HSE06 single point, with a search for lower states, in our DFT code (80 atoms): 20 s on one H100.", "HSE06 relaxation, with a search for lower states, in our DFT code (80 atoms): 20 s on one H100.", "HSE06 band edges of the host in our DFT code (40 atoms): 65 s on 16 vCPUs (Intel Xeon).", "HSE06 relaxation of the host's own cell in our DFT code (40 atoms): 213 s on 8 vCPUs (Intel Xeon).", "HSE06 band edges of the host in our DFT code (40 atoms): 107 s on 8 vCPUs (AMD EPYC).", "HSE06 relaxation, with a search for lower states, in our DFT code, 3 runs (80 atoms): 607 to 2,292 s each on 8 vCPUs (AMD EPYC, Intel Xeon).", "DD-RSH-CAM single point, with a search for lower states, in our DFT code, 2 runs (80 atoms): 409 to 868 s each on 8 vCPUs (AMD EPYC, Intel Xeon).", "DD-RSH-CAM relaxation, with a search for lower states, in our DFT code, 4 runs (80 atoms): 792 to 6,377 s each on 8 vCPUs (AMD EPYC, Intel Xeon).", "DD-RSH-CAM band edges of the host in our DFT code (40 atoms): 56 s on 16 vCPUs (AMD EPYC).", "DD-RSH-CAM relaxation of the host's own cell in our DFT code (40 atoms): 200 s on 8 vCPUs (AMD EPYC).", "DD-RSH-CAM band edges of the host in our DFT code (40 atoms): 292 s on 8 vCPUs (Intel Xeon).", "HSE06 single point, with a search for lower states, in our DFT code (80 atoms): 194 s on 8 vCPUs (AMD EPYC).", "HSE06 single point of a reference in our DFT code, 2 runs (1 to 4 atoms): 19 to 67 s each on 8 vCPUs (AMD EPYC).", "r²SCAN single point, with a search for lower states, in our DFT code, 4 runs (80 atoms): 72 to 114 s each on 8 vCPUs (AMD EPYC, Intel Xeon).", "r²SCAN single point of a reference in our DFT code, 2 runs (1 to 4 atoms): 2 to 5 s each on 8 vCPUs (AMD EPYC)."]}